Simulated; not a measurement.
{"formula": "MnIn2IO8", "space_group": "Cmmm", "property": "refractive index and optical absorption", "method": {"name": "r²SCAN by independent particles, moved to HSE06's gap, without excitons, local fields, phonons or spin–orbit coupling", "program": "dft", "known_error": "We have no test on magnets, and in our tests on 54 other crystals with direct gaps over 1.2 eV, it missed the refractive index measured below the gap by 3% on average."}, "notes": ["The onsets share the error of HSE06's gap. In our tests on 44 magnetic insulators of 3d metals, HSE06 missed the measured gap, mostly an edge of absorption, by 0.7 eV on average, and was usually too wide.", "The remaining notes are on the crystal's structure and ground state.", "r²SCAN can choose the wrong magnetic order, or give one to a crystal that really has none."], "caution": "Some of these results are doubtful; see the notes after them.", "structure": {"cell": {"a": 6.497, "b": 6.893, "c": 6.415}, "sites": [["Mn", "2a", 0, 0, 0], ["In", "4l", 0, 0.5, 0.2435], ["I", "2d", 0, 0, 0.5], ["O", "4g", 0.2859, 0, 0], ["O", "4h", 0.2894, 0, 0.5], ["O", "8n", 0, 0.1802, 0.2784]], "relaxed_in": "r²SCAN", "starting_structure": "a calculated one from the Alexandria database"}, "values": {"refractive_index_at_long_wavelengths": 2.02, "electronic_permittivity": 4.09, "refractive_index_at_589_nm": 2.08, "refractive_index_at_589_nm_by_polarisation": {"along a": 2.16, "along b": 1.97, "along c": 2.1}, "birefringence_at_long_wavelengths": 0.171, "birefringence_at_589_nm": 0.189, "abbe_number": null, "onset_of_direct_absorption_at_1_per_μm_eV": 3.53, "onset_above_band_gap_eV": 1.08, "onset_of_direct_absorption_at_10_per_μm_eV": 4.33, "direct_absorption_at_589_nm_per_μm": 0, "efficiency_of_an_ideal_solar_cell_0.5_μm_thick_by_direct_absorption_percent": 1.2}, "ground_state": {"method": "r²SCAN", "program": "dft", "energy_above_hull_meV_per_atom": 80, "magnetic_order": "antiferromagnetic"}, "notes_on_the_results": {"notes": ["Every transition is moved up by 1.59 eV, which makes the least direct gap 2.61 eV, as in HSE06. The band gap in HSE06 is 2.45 eV, and without phonons nothing is absorbed between the two.", "The transition across r²SCAN's least direct gap is forbidden or nearly so: its Kane energy 2|p|²/m is under 0.01 eV. The first transition at that point whose mean Kane energy is 1 eV or more lies 1.59 eV higher.", "Direct absorption that is under 1 per μm, but can still matter in a thick piece, begins at the least direct gap of 2.61 eV.", "Some polarisation reaches 1 per μm at 3.47 eV, and at 3.71 eV all of them do, a spread of 0.24 eV. By axis, it is first reached at 3.50 eV along a, 3.47 eV along b and 3.71 eV along c.", "Up to 10 eV, the mean ε₂, smoothed by 0.1 eV, has peaks of 3.8 at 5.6 eV, 3.1 at 6.8 eV, 2.6 at 8.0 eV and 3.2 at 9.3 eV.", "The mean index rises by 0.0464 from 656 to 486 nm, for an Abbe number of 23.3, which doesn't count, since the crystal absorbs at or near those wavelengths.", "Sunlight (AM1.5G) offers 6.9 mA/cm² above the band gap of 2.45 eV, of which a film 500 nm thick on a mirror, with no reflection at its front, absorbs 0.6 by direct transitions. With only the radiative loss of a perfect absorber with that gap, a film's efficiency would be 1.2%. That is as uncertain as the absorption near the edge.", "The shift exceeds the gap that it corrects, so the strength of the absorption near the edge is uncertain. Where that absorption is strong, the index is uncertain too, even at long wavelengths. In a magnet one shift for all transitions is crude, and those within an ion's own shell, which colour many such crystals, are missing. If p, d or f levels of I form a band edge, spin–orbit coupling mixes them, which can brighten a weak or forbidden transition, though not one that parity forbids, and can shrink the spread between polarisations.", "The order of its spins splits polarisations that the given structure makes alike, so the spread of the onsets is unsure, and the birefringence may owe something to that order.", "The remaining notes are on the crystal's structure and ground state.", "Without a U, the gap in r²SCAN of a compound with moments on an open d shell can be several times too narrow."]}, "run_times": {"this_property": ["HSE06 single point with band energies (24 atoms, 30 k-points, bands at 4 k-points, spin-polarised): 1.8 min on 16 vCPUs (Intel Xeon).", "r²SCAN single point with independent-particle optics (24 atoms, 128 k-points, 182 bands, k·p interpolation between the k-points, spin-polarised): 2.8 min on 16 vCPUs (Intel Xeon).", "r²SCAN single point with independent-particle optics (24 atoms, 128 k-points, 1 k-point for the optics, 41 empty bands, spin-polarised): 58 s on 16 vCPUs (Intel Xeon).", "Together these used 88 vCPU-minutes."]}}